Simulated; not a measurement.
{"formula": "NbFe4Pd", "space_group": "F-43m", "property": "plasma frequency and Fermi velocity", "method": {"name": "r²SCAN", "program": "The DFT code and BoltzTraP2 26.3.1", "known_error": "In our tests on 28 metals, its plasma frequencies missed the measured ones by 13% in the median and were mostly too high, most of all in the magnets Fe and FeSn, at 1.7 and 2.6 times the measured."}, "notes": ["BoltzTraP2 interpolated the bands from 220 irreducible k-points. The sums over the Fermi surface are at 300 K, without spin–orbit coupling. The plasma frequency is Drude's, unscreened. All electrons are taken to have one mean free path λ, which isn't calculated. Correlations that make electrons heavier are left out.", "These are the figures of the magnetic order that is given, and can change much with that order.", "The remaining notes are on the crystal's structure and ground state.", "r²SCAN puts the magnetic metals Cr, Fe and Co too low in energy beside many of their compounds, so one that has been made can seem unstable, most of all where that element is among its competing phases.", "r²SCAN can give a metal moments that are too large, or that the real one lacks, and can choose the wrong order."], "structure": {"cell": {"a": 6.82}, "sites": [["Nb", "4a", 0, 0, 0], ["Fe", "16e", 0.6259, 0.6259, 0.6259], ["Pd", "4c", 0.25, 0.25, 0.25]], "relaxed_in": "r²SCAN", "starting_structure": "a calculated one from the Alexandria database"}, "values": {"plasma_frequency_eV": 2.78, "rms_fermi_velocity_1e5_m_per_s": 3.36, "resistivity_times_mean_free_path_1e-16_ohm_m2": 25.7, "spin_polarisation_of_current_percent": 55}, "ground_state": {"method": "r²SCAN", "program": "dft", "energy_above_hull_meV_per_atom": 52, "magnetic_order": "ferrimagnetic"}, "notes_on_the_results": {"notes": ["The mean plasma frequency is 2.45 eV for the majority spin and 1.32 eV for the minority spin, which add in squares. In these sums the two spins have 0.17 and 0.17 states per eV and atom, with root-mean-square velocities of 4.16 and 2.27 × 10⁵ m/s. With one relaxation time, the current's spin polarisation is 55%, in favour of the majority spin."]}, "run_times": {"this_property": ["r²SCAN single point with band energies, 2 runs (6 atoms, 10×10×10 k-mesh, spin-polarised): 26 s (bands at 45 k-points) and 32 s (bands at 104 k-points) on 4 vCPUs (AMD EPYC).", "r²SCAN single point with band energies, 3 runs (6 atoms, 10×10×10 k-mesh, spin-polarised): from 13 s (bands at 220 k-points) to 21 s (bands at 320 k-points) on 16 vCPUs (AMD EPYC), summing to 52 s.", "BoltzTraP2, band interpolation and Boltzmann transport, 3 runs (6 atoms): from 6 s (9 bands, 45 irreducible k-points) to 7 s (10 bands, 220 irreducible k-points) on 4 vCPUs (AMD EPYC), summing to 20 s.", "Together these used 19 vCPU-minutes."]}}